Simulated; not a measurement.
{"formula": "LiMoP2O7", "space_group": "P2_1", "property": "infrared spectrum", "method": {"name": "r²SCAN+U (U = 2.7 eV on Mo), from the harmonic vibrations at Γ and the Born charges, with those charges from Berry phases, and with the electronic permittivity in HSE06", "program": "dft", "known_error": "In our tests of r²SCAN on 200 measured infrared and Raman lines of 41 crystals, half of the frequencies were within 1.6% and nine in ten within 7%, soft ones worst, but no intensity was compared with a measurement; none of those tests was on a magnet."}, "notes": ["In our tests HSE06's electronic permittivity was 5% below the measured one in MnO, and 7 to 25% below PBEsol+U's in four oxides.", "By symmetry, the optical modes are 32A + 31B, seen in both Raman and infrared spectra.", "Only a few kinds of bond are examined in naming a mode's motion, so it may also stretch others.", "The lines are at their harmonic, transverse frequencies. Stability away from Γ wasn't calculated. Intensities are areas, averaged over directions and for a mole of the formula as it's written. A relative one has the largest as 100. Brackets give the direction of the field that is absorbed. Only the main shares of the kinetic energy are given.", "The remaining notes are on the crystal's structure and ground state.", "The gap in r²SCAN+U may be too narrow, but a U on Mo or W can also open a gap in a crystal that is really a metal.", "r²SCAN+U can choose the wrong magnetic order, or give one to a crystal that really has none."], "caution": "Some of these results are doubtful; see the notes after them.", "values": {"infrared_active_lines": 63, "strongest_line_cm-1": 1067, "its_intensity_km_per_mol": 1488, "total_intensity_km_per_mol": 8892, "highest_polar_longitudinal_frequency_cm-1": 1249, "lines": [{"frequency_cm-1": 89, "symmetry": "A (∥ b)", "relative_intensity": 0, "raman_active": true, "kinetic_energy": "O 58%, P 29%"}, {"frequency_cm-1": 104, "symmetry": "B (⊥ b)", "relative_intensity": 0, "raman_active": true, "kinetic_energy": "O 89%", "motion": "bends P₂O₇ groups"}, {"frequency_cm-1": 118, "symmetry": "A (∥ b)", "relative_intensity": 0, "raman_active": true, "kinetic_energy": "O 78%"}, {"frequency_cm-1": 141, "symmetry": "B (⊥ b)", "relative_intensity": 0, "raman_active": true, "kinetic_energy": "O 64%, P 24%"}, {"frequency_cm-1": 149, "symmetry": "B (⊥ b)", "relative_intensity": 0, "raman_active": true, "kinetic_energy": "O 83%", "motion": "turns P₂O₇ groups"}, {"frequency_cm-1": 150, "symmetry": "A (∥ b)", "relative_intensity": 0, "raman_active": true, "kinetic_energy": "O 56%, Mo 32%"}, {"frequency_cm-1": 164, "symmetry": "A (∥ b)", "relative_intensity": 0, "raman_active": true, "kinetic_energy": "O 78%", "motion": "bends P₂O₇ groups"}, {"frequency_cm-1": 168, "symmetry": "A (∥ b)", "relative_intensity": 0, "raman_active": true, "kinetic_energy": "O 71%, Mo 19%"}, {"frequency_cm-1": 183, "symmetry": "A (∥ b)", "relative_intensity": 0, "raman_active": true, "kinetic_energy": "O 46%, Mo 42%"}, {"frequency_cm-1": 184, "symmetry": "B (⊥ b)", "relative_intensity": 0, "raman_active": true, "kinetic_energy": "O 45%, Mo 31%"}, {"frequency_cm-1": 187, "symmetry": "B (⊥ b)", "relative_intensity": 0, "raman_active": true, "kinetic_energy": "O 74%", "motion": "turns P₂O₇ groups"}, {"frequency_cm-1": 198, "symmetry": "A (∥ b)", "relative_intensity": 0, "raman_active": true, "kinetic_energy": "O 45%, Mo 39%"}, {"frequency_cm-1": 203, "symmetry": "B (⊥ b)", "relative_intensity": 2, "raman_active": true, "kinetic_energy": "O 56%, Mo 24%"}, {"frequency_cm-1": 224, "symmetry": "A (∥ b)", "relative_intensity": 0, "raman_active": true, "kinetic_energy": "O 75%, Mo 23%"}, {"frequency_cm-1": 239, "symmetry": "B (⊥ b)", "relative_intensity": 4, "raman_active": true, "kinetic_energy": "O 52%, Mo 39%"}, {"frequency_cm-1": 256, "symmetry": "A (∥ b)", "relative_intensity": 0, "raman_active": true, "kinetic_energy": "O 59%, Mo 18%"}, {"frequency_cm-1": 265, "symmetry": "A (∥ b)", "relative_intensity": 2, "raman_active": true, "kinetic_energy": "Li 54%, O 34%"}, {"frequency_cm-1": 267, "symmetry": "B (⊥ b)", "relative_intensity": 2, "raman_active": true, "kinetic_energy": "Li 45%, O 33%, Mo 15%"}, {"frequency_cm-1": 289, "symmetry": "B (⊥ b)", "relative_intensity": 11, "raman_active": true, "kinetic_energy": "O 46%, Mo 24%, Li 21%"}, {"frequency_cm-1": 308, "symmetry": "A (∥ b)", "relative_intensity": 0, "raman_active": true, "kinetic_energy": "O 61%, P 17%, Li 17%"}, {"frequency_cm-1": 313, "symmetry": "B (⊥ b)", "relative_intensity": 4, "raman_active": true, "kinetic_energy": "O 62%, Li 19%"}, {"frequency_cm-1": 323, "symmetry": "A (∥ b)", "relative_intensity": 3, "raman_active": true, "kinetic_energy": "Li 43%, O 38%"}, {"frequency_cm-1": 331, "symmetry": "A (∥ b)", "relative_intensity": 0, "raman_active": true, "kinetic_energy": "Li 46%, O 42%"}, {"frequency_cm-1": 344, "symmetry": "B (⊥ b)", "relative_intensity": 3, "raman_active": true, "kinetic_energy": "Li 44%, O 43%"}, {"frequency_cm-1": 351, "symmetry": "B (⊥ b)", "relative_intensity": 30, "raman_active": true, "kinetic_energy": "O 50%, Li 23%, Mo 18%"}, {"frequency_cm-1": 376, "symmetry": "B (⊥ b)", "relative_intensity": 5, "raman_active": true, "kinetic_energy": "O 77%"}, {"frequency_cm-1": 383, "symmetry": "A (∥ b)", "relative_intensity": 16, "raman_active": true, "kinetic_energy": "O 66%, Mo 26%", "motion": "stretches Mo–O"}, {"frequency_cm-1": 385, "symmetry": "B (⊥ b)", "relative_intensity": 0, "raman_active": true, "kinetic_energy": "O 79%", "motion": "bends P₂O₇ groups"}, {"frequency_cm-1": 387, "symmetry": "A (∥ b)", "relative_intensity": 0, "raman_active": true, "kinetic_energy": "O 87%", "motion": "bends P₂O₇ groups"}, {"frequency_cm-1": 413, "symmetry": "B (⊥ b)", "relative_intensity": 0, "raman_active": true, "kinetic_energy": "O 87%", "motion": "bends P₂O₇ groups"}, {"frequency_cm-1": 419, "symmetry": "A (∥ b)", "relative_intensity": 2, "raman_active": true, "kinetic_energy": "O 91%", "motion": "bends P₂O₇ groups"}, {"frequency_cm-1": 423, "symmetry": "B (⊥ b)", "relative_intensity": 2, "raman_active": true, "kinetic_energy": "O 55%, Li 36%"}, {"frequency_cm-1": 450, "symmetry": "A (∥ b)", "relative_intensity": 12, "raman_active": true, "kinetic_energy": "Li 69%, O 27%"}, {"frequency_cm-1": 454, "symmetry": "A (∥ b)", "relative_intensity": 1, "raman_active": true, "kinetic_energy": "O 85%", "motion": "bends P₂O₇ groups"}, {"frequency_cm-1": 460, "symmetry": "B (⊥ b)", "relative_intensity": 0, "raman_active": true, "kinetic_energy": "O 50%, Li 40%"}, {"frequency_cm-1": 502, "symmetry": "B (⊥ b)", "relative_intensity": 1, "raman_active": true, "kinetic_energy": "O 73%, P 26%", "motion": "bends P₂O₇ groups"}, {"frequency_cm-1": 503, "symmetry": "A (∥ b)", "relative_intensity": 1, "raman_active": true, "kinetic_energy": "O 72%, P 18%", "motion": "bends P₂O₇ groups"}, {"frequency_cm-1": 529, "symmetry": "B (⊥ b)", "relative_intensity": 3, "raman_active": true, "kinetic_energy": "O 74%, P 23%", "motion": "bends P₂O₇ groups"}, {"frequency_cm-1": 535, "symmetry": "A (∥ b)", "relative_intensity": 0, "raman_active": true, "kinetic_energy": "O 67%, P 26%", "motion": "bends P₂O₇ groups"}, {"frequency_cm-1": 542, "symmetry": "B (⊥ b)", "relative_intensity": 19, "raman_active": true, "kinetic_energy": "O 71%, P 22%", "motion": "bends P₂O₇ groups"}, {"frequency_cm-1": 544, "symmetry": "A (∥ b)", "relative_intensity": 2, "raman_active": true, "kinetic_energy": "O 70%, P 21%", "motion": "bends P₂O₇ groups"}, {"frequency_cm-1": 557, "symmetry": "A (∥ b)", "relative_intensity": 0, "raman_active": true, "kinetic_energy": "O 72%, P 26%", "motion": "bends P₂O₇ groups"}, {"frequency_cm-1": 567, "symmetry": "B (⊥ b)", "relative_intensity": 11, "raman_active": true, "kinetic_energy": "O 70%, P 25%", "motion": "bends P₂O₇ groups"}, {"frequency_cm-1": 581, "symmetry": "A (∥ b)", "relative_intensity": 7, "raman_active": true, "kinetic_energy": "O 69%, P 28%", "motion": "bends P₂O₇ groups"}, {"frequency_cm-1": 603, "symmetry": "B (⊥ b)", "relative_intensity": 20, "raman_active": true, "kinetic_energy": "O 69%, P 24%", "motion": "bends P₂O₇ groups"}, {"frequency_cm-1": 612, "symmetry": "A (∥ b)", "relative_intensity": 2, "raman_active": true, "kinetic_energy": "O 69%, P 28%", "motion": "bends P₂O₇ groups"}, {"frequency_cm-1": 627, "symmetry": "B (⊥ b)", "relative_intensity": 1, "raman_active": true, "kinetic_energy": "O 70%, P 23%", "motion": "bends P₂O₇ groups"}, {"frequency_cm-1": 749, "symmetry": "A (∥ b)", "relative_intensity": 7, "raman_active": true, "kinetic_energy": "P 52%, O 47%", "motion": "stretches P–O symmetrically"}, {"frequency_cm-1": 770, "symmetry": "B (⊥ b)", "relative_intensity": 1, "raman_active": true, "kinetic_energy": "O 51%, P 48%", "motion": "stretches P–O symmetrically"}, {"frequency_cm-1": 939, "symmetry": "A (∥ b)", "relative_intensity": 5, "raman_active": true, "kinetic_energy": "O 79%, P 21%", "motion": "stretches P–O"}, {"frequency_cm-1": 945, "symmetry": "B (⊥ b)", "relative_intensity": 73, "raman_active": true, "kinetic_energy": "O 79%, P 21%", "motion": "stretches P–O antisymmetrically"}, {"frequency_cm-1": 1026, "symmetry": "B (⊥ b)", "relative_intensity": 0, "raman_active": true, "kinetic_energy": "O 97%", "motion": "stretches P–O"}, {"frequency_cm-1": 1028, "symmetry": "A (∥ b)", "relative_intensity": 1, "raman_active": true, "kinetic_energy": "O 97%", "motion": "stretches P–O"}, {"frequency_cm-1": 1067, "symmetry": "A (∥ b)", "relative_intensity": 100, "raman_active": true, "kinetic_energy": "O 61%, P 39%", "motion": "stretches P–O antisymmetrically"}, {"frequency_cm-1": 1071, "symmetry": "B (⊥ b)", "relative_intensity": 20, "raman_active": true, "kinetic_energy": "O 79%, P 20%", "motion": "stretches P–O"}, {"frequency_cm-1": 1081, "symmetry": "A (∥ b)", "relative_intensity": 4, "raman_active": true, "kinetic_energy": "O 76%, P 24%", "motion": "stretches P–O"}, {"frequency_cm-1": 1085, "symmetry": "B (⊥ b)", "relative_intensity": 69, "raman_active": true, "kinetic_energy": "O 60%, P 40%", "motion": "stretches P–O antisymmetrically"}, {"frequency_cm-1": 1088, "symmetry": "A (∥ b)", "relative_intensity": 2, "raman_active": true, "kinetic_energy": "O 59%, P 41%", "motion": "stretches P–O antisymmetrically"}, {"frequency_cm-1": 1104, "symmetry": "B (⊥ b)", "relative_intensity": 98, "raman_active": true, "kinetic_energy": "O 59%, P 41%", "motion": "stretches P–O antisymmetrically"}, {"frequency_cm-1": 1108, "symmetry": "A (∥ b)", "relative_intensity": 11, "raman_active": true, "kinetic_energy": "O 63%, P 37%", "motion": "stretches P–O antisymmetrically"}, {"frequency_cm-1": 1128, "symmetry": "B (⊥ b)", "relative_intensity": 14, "raman_active": true, "kinetic_energy": "O 59%, P 41%", "motion": "stretches P–O antisymmetrically"}, {"frequency_cm-1": 1130, "symmetry": "A (∥ b)", "relative_intensity": 13, "raman_active": true, "kinetic_energy": "O 61%, P 39%", "motion": "stretches P–O antisymmetrically"}, {"frequency_cm-1": 1212, "symmetry": "B (⊥ b)", "relative_intensity": 7, "raman_active": true, "kinetic_energy": "O 59%, P 41%", "motion": "stretches P–O antisymmetrically"}]}, "structure": {"cell": {"a": 4.908, "b": 8.441, "c": 7.082, "beta": 109.04}, "sites": [["Li", "2a", 0.1858, 0, 0.1679], ["Mo", "2a", 0.2105, 0.6446, 0.225], ["P", "2a", 0.2074, 0.9315, 0.5795], ["P", "2a", 0.406, 0.3229, 0.034], ["O", "2a", 0.0582, 0.4617, 0.3636], ["O", "2a", 0.1388, 0.8487, 0.379], ["O", "2a", 0.2099, 0.1784, 0.9943], ["O", "2a", 0.237, 0.4773, 0.0093], ["O", "2a", 0.3808, 0.0811, 0.5831], ["O", "2a", 0.391, 0.826, 0.0883], ["O", "2a", 0.4054, 0.8046, 0.7361]], "relaxed_in": "r²SCAN+U (U = 2.7 eV on Mo)", "starting_structure": "a measured one from the Crystallography Open Database"}, "ground_state": {"method": "r²SCAN+U", "program": "dft", "energy_above_hull_meV_per_atom": 0, "magnetic_order": "ferromagnetic", "kind_of_order_is_decided_in_this_method": false}, "notes_on_the_results": {"notes": ["The second strongest line, at 1104 cm⁻¹, is 98% as strong as the strongest, so a small error could make them change places.", "The Born charges, as means over directions and each element's atoms, are 1.12 for Li, 3.46 for Mo, 3.83 for P and −1.75 for O. A line's dipole needn't follow from the mean Born charges, since their principal values run from 2.90 to 4.46 for P and from −3.50 to −0.84 for O.", "The remaining notes are on the crystal's structure and ground state.", "The magnetic order is undecided, since the lowest states are too close to rank with confidence.", "The gap depends on the order: in r²SCAN+U and on the same k-points, another state, with opposed spins and no net moment, has a gap that is 0.19 eV wider."]}, "run_times": {"this_property": ["r²SCAN+U finite-difference Γ-point phonons with their ground state (22 atoms, 40 k-points, spin-polarised): 3.9 min on 16 vCPUs (AMD EPYC).", "r²SCAN+U single point with Berry-phase polarisation, 67 runs (22 atoms, 60 k-points, spin-polarised): 8 to 43 s each on 16 vCPUs, summing to 23 min.", "HSE06 single point (22 atoms, 12 k-points, spin-polarised): 52 s on 16 vCPUs (Intel Xeon).", "HSE06 DFPT permittivity and Born charges with their ground state (22 atoms, 12 k-points, further k-points of its own for the field's response, spin-polarised): 6.0 min on 16 vCPUs (Intel Xeon).", "Together these used 9.0 vCPU-hours."]}}